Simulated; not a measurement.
{"formula": "CaAu6", "space_group": "C2/c", "property": "relaxed structure and formation energy", "method": {"name": "r²SCAN", "program": "dft", "known_error": "On alloys and other crystals with few anions or none in our tests, it missed measured formation enthalpies by 0.05 eV per atom and volumes by 1.5% on average. Its competing phases and elements may have used any of our builds. Put on one zero, their energies agreed within 0.13 meV per atom in nine of ten, but about one magnetic run in fifty ended in another state."}, "notes": ["A learned potential took the relaxation's first steps, and DFT finished it. No distortion of lower symmetry was looked for, except any that an order of spins or orbitals brings, so the crystal may be unstable against one.", "The values with spin–orbit coupling rest on a further run, with no atom moved. All the others leave it out.", "The hull is built from a list of measured and predicted phases of these elements, in the same method. Most of those were relaxed by a learned potential and then loosely by DFT, which in a few left the potential's cell as it was.", "In our tests the cohesive energies of 22 transition metals missed by 0.4 eV per atom on average, and a compound carries its elements' errors in proportion.", "The states at the Fermi level are averaged over about 0.1 eV.", "A label such as Au1 counts that element's sites, in the structure's order.", "The formation energy is relative to fcc Ca and fcc Au.", "Our list of phases has no other structure of this formula, so none was compared."], "structure": {"cell": {"a": 7.772, "b": 7.822, "c": 9.131, "beta": 101.03}, "sites": [["Ca", "4e", 0, 0.1914, 0.25], ["Au", "8f", 0.0985, 0.4338, 0.6347], ["Au", "8f", 0.1515, 0.1825, 0.87], ["Au", "8f", 0.1964, 0.0778, 0.5825]], "relaxed_in": "r²SCAN", "before_relaxation": {"source": "a calculated one from the Open Quantum Materials Database", "space_group": "C2/c", "cell": {"a": 7.847, "b": 7.798, "c": 9.2, "beta": 100.53}, "sites": [["Ca", "4e", 0, 0.1845, 0.25], ["Au", "8f", 0.0993, 0.443, 0.6363], ["Au", "8f", 0.1475, 0.1881, 0.8715], ["Au", "8f", 0.1972, 0.0812, 0.581]]}}, "values": {"formation_energy_eV_per_atom": -0.389, "energy_above_hull_meV_per_atom": 0, "cohesive_energy_eV_per_atom": 3.62, "band_gap_eV": 0.0, "states_at_fermi_level_per_eV_per_atom": 0.3, "unenhanced_sommerfeld_coefficient_mJ_per_K2_per_mol_of_atoms": 0.7, "density_g_per_cm3": 14.9, "volume_Å3_per_atom": 19.46, "magnetic_order": "none", "formation_energy_with_spin_orbit_eV_per_atom": -0.389, "band_gap_with_spin_orbit_eV": 0.0, "states_at_fermi_level_with_spin_orbit_per_eV_per_atom": 0.3, "dimensions_of_bonding": 3, "is_polar": false, "nearest_neighbours_Å": {"Au–Au": 2.76, "Ca–Au": 3.13}, "neighbours": {"Ca": "14 Au at 3.13 to 3.26 Å", "Au1": "9 Au at 2.76 to 3.27 Å and 2 Ca at 3.25 and 3.26 Å", "Au2": "9 Au (8 at 2.76 to 2.94 and 1 at 3.31 Å) and 2 Ca at 3.26 Å", "Au3": "10 Au at 2.77 to 3.36 Å and 3 Ca (1 at 3.13, 1 at 3.16 and 1 at 3.25 Å)"}, "lowest_mixture_of_other_formulas": [{"formula": "CaAu5", "space_group": "F-43m", "share_of_atoms": 0.857, "formation_energy_eV_per_atom": -0.442, "structure_is_from": "the Materials Project"}, {"formula": "Au", "share_of_atoms": 0.143}], "energy_above_that_mixture_meV_per_atom": -10}, "notes_on_the_results": {"notes": ["The relaxed crystal is itself among the listed phases, one from OQMD.", "No lower state came from starting with parallel spins.", "Its electrons could fill whole bands, but these overlap the next by at least 1.66 eV."]}, "run_times": {"relaxation_and_ground_state": ["The learned potential PET-MAD, first guess at the structure, which DFT may not use (14 atoms): 11 s on 4 vCPUs (AMD EPYC).", "r²SCAN single point, 2 runs (14 atoms): 17 s (120 k-points, light settings) and 22 s (36 k-points, spin-polarised) on 4 vCPUs.", "r²SCAN single point, 3 runs (14 atoms): from 9 s (120 k-points, spin-polarised, light settings) to 20 s (384 k-points) on 16 vCPUs (AMD EPYC), summing to 41 s.", "r²SCAN relaxation (14 atoms, 147 k-points, 6 steps): 21 s on 16 vCPUs (AMD EPYC).", "r²SCAN single point with band energies (14 atoms, 192 k-points, bands at 265 k-points): 29 s on 16 vCPUs (AMD EPYC).", "r²SCAN single point with density of states (14 atoms, 96 k-points, 768-point k-mesh for the density of states): 24 s on 16 vCPUs (AMD EPYC).", "r²SCAN+SOC single point with density of states (14 atoms, 96 k-points, 768-point k-mesh for the density of states): 1.8 min on 16 vCPUs (AMD EPYC).", "Together these used 62 vCPU-minutes."]}}